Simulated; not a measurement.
{"formula": "Ag3RuCl8", "space_group": "C222", "property": "electric field gradients and quadrupole couplings", "method": {"name": "r²SCAN+rVV10", "program": "dft", "known_error": "In our tests on 74 crystals, none a known magnet or with a U, 83 quadrupole couplings lay typically 10% from the measured ones, but small ones can be far off, and in four salts with nearly degenerate d orbitals Fe's Mössbauer splittings were mostly 1.6 to 3 times too large."}, "notes": ["The gradients are for atoms at rest. Vzz is the tensor's principal value of largest size. A coupling is the size of eQVzz/h, for the isotope's tabulated quadrupole moment Q (Stone, IAEA, INDC(NDS)-0833, 2021). A site's number counts its element's sites in the structure's order.", "The gradients are those of the magnetic state, whose order, uneven filling of the orbitals or slight distortion can give a site a gradient or an asymmetry that the structure's symmetry forbids. Where it makes a site's atoms differ, the largest is given. An NQR line leaves out the hyperfine field of that order, which would split it.", "The remaining notes are on the crystal's structure and ground state.", "Without a U, r²SCAN+rVV10 can turn an insulating oxide or halide with moments into a metal.", "r²SCAN+rVV10 can give a metal moments that are too large, or that the real one lacks, and can choose the wrong order."], "caution": "Some of these results are doubtful; see the notes after them.", "values": {"sites": {"Ag1": {"Vzz_1e21_V_per_m2": -2.03, "asymmetry": 0.93}, "Ag2": {"Vzz_1e21_V_per_m2": -3.97, "asymmetry": 0.58}, "Ru": {"Vzz_1e21_V_per_m2": -10.3, "asymmetry": 0.98, "isotope": "101Ru", "quadrupole_coupling_size_MHz": 115, "highest_NQR_line_MHz": 30.5}, "Cl1": {"Vzz_1e21_V_per_m2": -16.5, "asymmetry": 0.6, "Vzz_axis": "at 90° to its shortest bond (to Ag)", "isotope": "35Cl", "quadrupole_coupling_size_MHz": 32.7, "highest_NQR_line_MHz": 17.3}, "Cl2": {"Vzz_1e21_V_per_m2": -16.8, "asymmetry": 0.5, "Vzz_axis": "at 90° to its shortest bond (to Ru)", "isotope": "35Cl", "quadrupole_coupling_size_MHz": 33.3, "highest_NQR_line_MHz": 17.3}, "Cl3": {"Vzz_1e21_V_per_m2": 13.8, "asymmetry": 0.12, "Vzz_axis": "towards a neighbouring Ru", "isotope": "35Cl", "quadrupole_coupling_size_MHz": 27.3, "highest_NQR_line_MHz": 13.7}}}, "structure": {"cell": {"a": 6.953, "b": 10.767, "c": 7.678}, "sites": [["Ag", "2a", 0, 0, 0], ["Ag", "4k", 0.25, 0.25, 0.7594], ["Ru", "2d", 0, 0, 0.5], ["Cl", "4g", 0, 0.2314, 0], ["Cl", "4h", 0, 0.2186, 0.5], ["Cl", "8l", 0.2394, -0.0026, 0.7118]], "relaxed_in": "r²SCAN+rVV10", "starting_structure": "a calculated one from the Alexandria database"}, "ground_state": {"method": "r²SCAN+rVV10", "program": "dft", "energy_above_hull_meV_per_atom": 18, "magnetic_order": "ferromagnetic"}, "notes_on_the_results": {"notes": ["By Löwdin's projections, Cl1's p orbital along the axis of Vzz holds 1.98 electrons, and the two across it 1.76 each on average; Cl2's p orbital along the axis of Vzz holds 1.95 electrons, and the two across it 1.71 each on average; Cl3's p orbital along the axis of Vzz holds 1.63 electrons, and the two across it 1.87 each on average. These counts move charge from anions to cations, so they compare only between sites with like neighbours, and to about 0.03 electron. In our tests such counts followed large changes of a gradient, but not always those of about 10%.", "At Ag1, Ag2 and Ru, a coarser mesh of k-points may change the gradient by up to a quarter, or by 0.04 × 10²¹ V/m² where it is small.", "Where the asymmetry is near 1, Vzz's sign and axis say little.", "The remaining notes are on the crystal's structure and ground state.", "Another structure of this formula, one built by analogy with a form of Ag₃PuCl₈, in space group R-3m, lies 17 meV per atom below the crystal.", "The ground state leaves out spin–orbit coupling, which is strong on Ru, and can change or remove the moments, and with them the order and any gap."]}, "run_times": {"this_property": ["r²SCAN+rVV10 single point with electric field gradients, 2 runs (12 atoms, spin-polarised): 40 s (360 k-points) and 2.8 min (700 k-points) on 16 vCPUs.", "r²SCAN+rVV10 single point (12 atoms, 384 k-points, spin-polarised): 64 s on 16 vCPUs (Intel Xeon).", "Together these used 73 vCPU-minutes."]}}